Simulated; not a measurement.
{"formula": "Cs3Ce3ThTe8", "space_group": "R-3m", "property": "relaxed structure and formation energy", "method": {"name": "r²SCAN+rVV10", "program": "our DFT code"}, "notes": ["A learned potential took the relaxation's first steps, and DFT finished it. No distortion of lower symmetry was looked for, except any that an order of spins or orbitals brings, so the crystal may be unstable against one.", "The values with spin–orbit coupling rest on a further run, with no atom moved and the spins started along c. All the others leave it out. In our tests on ThN and ThTe, the coupling raised the formation energy by 0.01 eV per atom in our DFT code, but by 0.06 and 0.03 in VASP.", "The hull is built from a list of measured and predicted phases of these elements, in the same method. Most of those were relaxed by a learned potential and then loosely by DFT, which in a few left the potential's cell as it was.", "In our tests the cohesive energies of Th to Cm missed by up to 1 eV per atom.", "A label such as Te1 counts that element's sites, in the structure's order.", "The formation energy is relative to bcc Cs, fcc Ce, fcc Th and trigonal Te.", "Our list of phases has no other structure of this formula, so none was compared.", "r²SCAN leaves the 4f electron of trivalent Ce at the Fermi level, which can make an insulator a metal. A partly filled 4f shell has several states in r²SCAN, and a calculation can end in one that is up to 0.1 eV per atom above the lowest.", "Thorium has no stable isotope, so this crystal is radioactive.", "r²SCAN+rVV10 can choose the wrong magnetic order, or give one to a crystal that really has none.", "The moment on Ce is the spin alone, without the orbital moment, which opposes the spin and is usually larger."], "caution": "Some of these results are doubtful; see the notes after them.", "structure": {"cell": {"a": 9.251, "c": 26.944}, "sites": [["Cs", "9d", 0.5, 0, 0.5], ["Ce", "9e", 0.5, 0, 0], ["Th", "3a", 0, 0, 0], ["Te", "6c", 0, 0, 0.268], ["Te", "18h", 0.164, 0.836, 0.0647]], "relaxed_in": "r²SCAN+rVV10", "before_relaxation": {"source": "a calculated one from the Alexandria database", "space_group": "R-3m", "cell": {"a": 9.306, "c": 27.243}, "sites": [["Cs", "9d", 0.5, 0, 0.5], ["Ce", "9e", 0.5, 0, 0], ["Th", "3a", 0, 0, 0], ["Te", "6c", 0, 0, 0.2689], ["Te", "18h", 0.1641, 0.8359, 0.0637]]}}, "values": {"formation_energy_eV_per_atom": -1.618, "energy_above_hull_meV_per_atom": 10, "cohesive_energy_eV_per_atom": 4.4, "band_gap_eV": 0.97, "gap_is_direct": true, "least_direct_gap_eV": 0.97, "density_g_per_cm3": 5.17, "volume_Å3_per_atom": 44.38, "magnetic_order": "ferromagnetic", "kind_of_order_is_decided_in_this_method": false, "net_moment_μB_per_formula_unit": 3.0, "formation_energy_with_spin_orbit_eV_per_atom": -1.612, "band_gap_with_spin_orbit_eV": 0.9, "dimensions_of_bonding": 3, "is_polar": false, "nearest_neighbours_Å": {"Th–Te": 3.15, "Ce–Te": 3.2, "Cs–Te": 3.82}, "neighbours": {"Cs": "6 Te at 3.82 Å", "Ce": "6 Te (2 at 3.20 and 4 at 3.21 Å) [CeTe₆ octahedron, angles 86 to 94°]", "Th": "6 Te at 3.15 Å [ThTe₆ octahedron]", "Te1": "3 Ce at 3.20 Å and 3 Cs at 3.82 Å", "Te2": "1 Th at 3.15 Å, 2 Ce at 3.21 Å and 2 Cs at 3.82 Å"}, "lowest_mixture_of_other_formulas": [{"formula": "CsCeTe2", "space_group": "R-3m", "share_of_atoms": 0.533, "formation_energy_eV_per_atom": -1.679, "structure_is_by_analogy": true}, {"formula": "Cs2Th2Te5", "space_group": "Cmce", "share_of_atoms": 0.3, "formation_energy_eV_per_atom": -1.478, "structure_is_from": "Alexandria"}, {"formula": "Ce2Te3", "space_group": "Pnma", "share_of_atoms": 0.167, "formation_energy_eV_per_atom": -1.74, "structure_is_from": "the Materials Project"}], "energy_above_that_mixture_meV_per_atom": 10}, "notes_on_the_results": {"notes": ["Through its 6 Te, Ce shares edges with 4 Ce and 2 Th. Through its 6 Te, Th shares edges with 6 Ce. That count leaves out Cs.", "The magnetic order is undecided, since the lowest states are too close to rank with confidence.", "The magnetic order is in doubt, since the runs that ranked the orders may have filled the orbitals differently.", "The band gap is direct, at Γ. Both edges of the gap belong to the majority spin. The valence bands are as high at the zone-boundary point k = (0, 0.5, 1), to within 0.01 eV. Here k is in the reciprocal axes of the conventional cell.", "Beside the open 4f shell of trivalent Ce, the gap in r²SCAN+rVV10 usually opens at the 4f levels, and one of this size was typically a third of HSE06's in our tests."], "on_the_method": {"known_error": "On compounds with a large volume per atom in our tests, it missed measured formation enthalpies by 0.06 eV per atom and volumes by 1.7% on average. Its competing phases and elements may have used any of our builds. Put on one zero, their energies agreed within 0.13 meV per atom in nine of ten, but about one magnetic run in fifty ended in another state."}}, "run_times": {"relaxation_and_ground_state": ["The learned potential PET-MAD, first guess at the structure, which DFT may not use (15 atoms): 11 s on 4 vCPUs (Intel Xeon).", "Our DFT code, r²SCAN+rVV10 single point, 3 runs (15 atoms, spin-polarised): from 3.3 min (16 k-points) to 8.5 min (32 k-points, light settings) on 4 vCPUs (Intel Xeon), summing to 15 min.", "Our DFT code, r²SCAN+rVV10 single point, 4 runs (spin-polarised): from 1.8 min (15 atoms, 25 k-points, light settings) to 13 min (30 atoms, 32 k-points) on 16 vCPUs (Intel Xeon), summing to 22 min.", "Our DFT code, r²SCAN+rVV10 relaxation, with its SCF unconverged (15 atoms, 50 k-points, spin-polarised): 3.8 min on 16 vCPUs (Intel Xeon).", "Our DFT code, r²SCAN+rVV10 relaxation, 3 runs (spin-polarised): from 1.8 min (15 atoms, 4×4×4 k-mesh, 2 steps) to 11 min (15 atoms, 50 k-points, 6 steps) on 16 vCPUs, summing to 17 min.", "Our DFT code, r²SCAN+rVV10 relaxation (30 atoms, 32 k-points, spin-polarised, 2 steps): 9.4 min on 32 vCPUs (Intel Xeon).", "Our DFT code, r²SCAN+rVV10 single point (15 atoms, 25 k-points, light settings): 16 s on 4 vCPUs (Intel Xeon).", "Our DFT code, r²SCAN+rVV10 single point with band energies, 3 runs (15 atoms, spin-polarised): from 1.8 min (25 k-points, bands at 9 k-points) to 2.2 min (4×4×4 k-mesh, bands at 11 k-points) on 16 vCPUs (Intel Xeon), summing to 6.1 min.", "Our DFT code, r²SCAN+rVV10+SOC single point with band energies (15 atoms, 25 k-points, bands at 9 k-points): 12 min on 16 vCPUs (Intel Xeon).", "Together these used 22 vCPU-hours."]}}